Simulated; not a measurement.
{"film": "amorphous In–Zn oxide (In:Zn = 1:2)", "defect": "one or two trapped holes", "series": "Trapped holes in amorphous In–Zn oxide (In:Zn = 1:2), from site to site", "method": "Plane-wave PAW DFT in our DFT code, at the one k-point (¼, ¼, ¼) and at the film's own fixed lattice. r²SCAN found the structures, with the middle of a smooth cutoff at 330 eV in the searches and then at 540 eV. HSE06, DD-PBE0 and HISS are single points at those structures, at 510 eV. DD-PBE0 has 1/ε∞ = 0.249 of exact exchange, by the film's calculated ε∞, and HISS is a double range-separated hybrid. An even number of electrons was relaxed without spin, and then tested for a lower magnetic state in r²SCAN, but not in the hybrids. \"HSE06, relaxed\" is no single point, but has each structure converged again in HSE06. At each charge DFT relaxed starting structures about the site. Where a first round of those gave a form of the wanted sort, with an even number of electrons, a learned potential proposed more. The lowest form of that sort was taken, which needn't be the lowest in the cell. Where hops were searched, it then settled, step by step, into any lower minimum that it reaches with its charge kept, either over less than 0.2 eV or, if that minimum is no hop away, by a way no higher than its lowest hop. The film wasn't annealed about it. No atom comes or goes, and charge 0 is the perfect film. At +2 two O are bonded, as a peroxide. The first starts lay within about 3.5 Å of the chosen O, and were followed wherever they relaxed to. At +1 one hole is trapped, within 4.2 Å of the chosen O, and may lie on other atoms. A single hole counts as trapped if two atoms have at least 0.45 of its spin in r²SCAN, by Hirshfeld's moments. r²SCAN tends to spread a hole, and to distort the film too little about it. It may find none where a hybrid would, and the hybrids' single points may bind one too weakly. That, or a missed form, would make the correlation energy U too low. So a hole was also relaxed in HSE06 directly, with the metals pushed back from one O near the defect, and the spin set there. It began from r²SCAN's lowest minimum, or from the form with no hole, and r²SCAN's starts may include its result. In \"HSE06, relaxed\", levels and comparisons between sites take the lower of the two forms, unless that hole went over 4.2 Å away. Where it's over 0.1 eV the lower, those comparisons leave out the other methods' values that involve this charge, as a film's means always do. They leave out those values in every method where HSE06's hole didn't stay at the defect, and r²SCAN's lies over 0.2 eV above one that spread or went elsewhere. A formation energy has the Fermi level at the same method's conduction edge and has Kumagai and Oba's correction for a charge's images. A level (q/q′) is the Fermi level at which those charges' lowest forms tie. Unless they say otherwise, levels are counted from the same method's conduction edge in the perfect cell, with its atoms at rest, so a positive one is in the band. The valence edge is that cell's highest filled level, and a level under it means that the holes would rather be in the band. Two charges' forms may lie at different places, and what is calculated from both then includes the energy of that move. The edges are from a 2×2×2 mesh through Γ. Electrons that spread over more than a quarter of the atoms are the band's, and give no value. Atoms' charges and spins, lengths and harmonic wavenumbers are r²SCAN's, the last with all but the defect's own atoms held. A free energy adds the ideal gases, those atoms' modes and an O₂'s spin states, less the chosen O's three modes for each O of the film that those atoms include or replace, and no other change in the film's vibrations or edges. To see whether the glass itself had relaxed, each of r²SCAN's forms was undone and relaxed, which can miss a gain. A form one hop away wasn't, and may include one. It's the end of a hop that was recorded, and others may end lower. In, Ga and Zn count as bonded to O, F or N within 2.65, 2.35 and 2.5 Å, and to Cl within 0.35 more. Two anions are bonded within 2.1 Å, or 2.3 with Cl. A metal's count of O leaves out an added O₂. Its bond to O is broken or made if it passes that length by 0.15 Å on both sides. Coordinates are in Å from the middle of the defect's anions, or from the O that has most of a lone hole, as are a form's distances to the chosen site and to other forms. The film's change leaves out any atom that is added or taken out, with its bonds.", "film's_making": "The film is modelled by 7 cubic, periodic and stoichiometric cells of 156 atoms, with no surface and no hydrogen of their own. A learned potential cooled each from a melt, at 10 K/ps from 1,900 to 700 K, at no pressure. 1 more of this film's cells was dropped for beginning to crystallise. r²SCAN relaxed the cells to zero pressure, though a cube keeps a shear stress of about 1 GPa, and aged them: it put a vacancy (neutral, and +2) or a proton at each O, or a hydride beside each metal atom, relaxed, undid that and relaxed again, and kept any form that was over 0.04 eV lower with no O–O or metal–metal bond. A wider search can still find lower ones. A sputtered or ALD film isn't made so, and its structure may differ.", "known_errors": "At 30 sites of ten such defects in three compositions, r²SCAN's search was repeated with up to twice the starts and other random shakes. Of their 55 forms, 51 kept their energy within 0.05 eV. The other four differed by 0.3 to 0.5 eV (20 to 35% of r²SCAN's mean gap), two each way, so a search can miss a lower form. In cells four times as large, relaxed again in r²SCAN at the lower cutoff and with no new search, 55 formation energies moved by 0.13 eV, and 39 levels by 0.12 (root mean squares; both about 9% of that gap). Those of charged added O, of two holes and of two trapped electrons moved by up to 0.5. One lone hole spread further there. At the same structures, 16 r²SCAN levels differed in VASP by 0.04 eV, and 47 formation energies by 0.08 (root mean squares; 3 and 6% of that gap). From each method's conduction edge, 27 two-electron levels of added O, and of N, F or Cl in an O's place, lay on average 0.60 eV higher in r²SCAN than in the RPA with G₀W₀'s edge, and 0.42 higher in HSE06 (20 and 14% of G₀W₀'s gap). DD-PBE0's and HISS's differed from the RPA's by 2 and 4% of it (root mean squares).", "lab_check": "No energy or level of this defect in an amorphous film was compared with a measurement, so those and their trends with composition are unchecked. We found no sound measured energy of a peroxide of In, Ga or Zn. In crystals, the enthalpies of making Li₂O₂, SrO₂ and BaO₂ from their metals' oxides and O₂ were compared with measured ones, at 298 K and with r²SCAN's harmonic modes. HSE06's were too high by 0.29 eV for each added O (a root mean square; 49% of their size), which misses our bar of 0.2 eV, DD-PBE0's by 49%, HISS's by 41% and r²SCAN's by 27%. HSE06's changes between metals were off by 17% of the measured changes, within our bar of 50%. In crystalline β-Ga₂O₃ a spin resonance is put down to a hole that traps itself on one O, though that is disputed. r²SCAN's search found none there, which is a miss. HSE06's direct relaxation was added after that, and so doesn't count, but traps one, with its level 0.14 eV (3% of the gap) over the valence edge. HSE06's gap of amorphous InGaZnO₄ is 21% under measured ones, and DD-PBE0's and HISS's are 8 to 9% over.", "cell": {"atoms": "In24 Zn48 O84", "side_Å": 12.44, "film's_density_g/cm³": 6.17}, "site": "cell 7, site 90, an O that was chosen for having the largest share of its cell's highest filled level in r²SCAN, though its defect then led to a lower form of the cell", "that_O_in_the_perfect_film": {"its_metals_(and_how_many_O_each_has)": "Zn at 1.99 Å (4 O), In at 2.12 Å (5 O), In at 2.41 Å (6 O), Zn at 2.49 Å (5 O)", "Bader_charge_e": -1.26, "electron's_potential_energy_over_the_mean_at_O_eV": 0.43, "atoms_within_3.5_Å_of_it_xyz": "O 0.00 0.00 0.00; Zn 0.01 1.97 0.26; In -0.77 -0.40 1.93; In 1.71 -1.66 0.38; Zn 1.93 0.59 -1.45; Zn -2.58 0.77 -0.14; O 2.73 0.29 0.42; O 0.07 1.54 2.35; O -2.52 -1.04 -1.00; O 1.11 -1.20 2.49; O -1.75 2.37 -0.73; Zn -1.50 -2.66 -0.53; O 2.25 -1.44 -1.69; O 0.27 -3.18 0.10; O 0.81 1.98 -2.40; In 2.10 0.83 2.35; O -2.58 0.70 1.88"}, "cell's_gap_eV": {"r²SCAN": 0.88, "HSE06": 1.96, "DD-PBE0": 2.64, "HISS": 2.84, "HSE06, relaxed": 2.02}, "calculated_static_permittivity_in_the_correction": 14.1, "charges": [{"charge": "+2", "starting_structures": "47, of which 3 shared their charge with a band, or had no bond to hold it", "it_is": "a peroxide ion", "bonds": ["O–O at 1.503 Å"], "its_anions": [{"atom": "O", "its_metals_(and_how_many_O_each_has)": "In at 2.20 Å (5 O), In at 2.38 Å (6 O)", "Bader_charge_e": -0.68}, {"atom": "O", "its_metals_(and_how_many_O_each_has)": "Zn at 1.98 Å (4 O), Zn at 1.98 Å (4 O), In at 2.36 Å (6 O)", "Bader_charge_e": -0.74}], "from_the_chosen_site_Å": 0.71, "film's_change": {"furthest_move": "O by 1.86 Å", "move_over_0.5_Å": "4 O and 1 Zn", "bonds_broken": "2 In–O and 5 Zn–O", "bonds_made": "2 In–O and 3 Zn–O"}, "atoms_within_3.5_Å_xyz": "O -0.52 -0.55 -0.03; O 0.52 0.55 0.03; Zn 1.21 0.35 -1.81; Zn -0.66 2.09 0.43; In 1.16 -2.18 0.41; In -1.41 -0.61 1.98; In 1.53 0.51 2.17; O -0.57 1.32 2.32; O 0.47 -1.47 2.42; O 1.65 -1.64 -1.75; O 2.77 -0.87 0.90; O 0.14 1.82 -2.63; Zn -3.18 0.60 -0.23; O -2.30 2.19 -0.75; O -0.33 -3.40 -0.26; O -3.05 -1.20 -1.05", "its_own_atoms'_wavenumbers_cm⁻¹": [831, 523, 409, 370, 230, 185], "formation_energy_eV": {"r²SCAN": 2.19, "HSE06": 2.58, "DD-PBE0": 3.18, "HISS": 3.57, "HSE06, relaxed": 2.64}, "of_which_the_images'_correction_in_r²SCAN_eV": 0.4}, {"charge": "+1", "starting_structures": "11, of which 10 trapped their charge on other atoms", "atoms_with_at_least_0.1_of_the_hole's_spin": [{"atom": "O", "its_metals_(and_how_many_O_each_has)": "In at 2.12 Å (5 O), Zn at 2.23 Å (5 O), In at 2.34 Å (6 O), Zn at 2.41 Å (5 O)", "Bader_charge_e": -0.96, "spin": 0.56}, {"atom": "O", "its_metals_(and_how_many_O_each_has)": "Zn at 1.93 Å (4 O), Zn at 1.95 Å (4 O), In at 2.21 Å (6 O), In at 2.32 Å (6 O)", "Bader_charge_e": -1.17, "spin": 0.23, "from_the_first_Å": 2.35}, {"atom": "O", "its_metals_(and_how_many_O_each_has)": "Zn at 1.97 Å (5 O), Zn at 2.01 Å (4 O), Zn at 2.02 Å (5 O), In at 2.17 Å (6 O)", "Bader_charge_e": -1.21, "spin": 0.13, "from_the_first_Å": 2.42}], "from_the_chosen_site_Å": 0.73, "film's_change": {"furthest_move": "O by 1.80 Å", "move_over_0.5_Å": "6 O and 1 Zn", "bonds_broken": "1 In–O and 5 Zn–O", "bonds_made": "2 In–O and 4 Zn–O"}, "atoms_within_3.5_Å_xyz": "O 0.00 0.00 0.00; In -0.26 0.08 2.10; Zn -1.90 1.15 -0.21; In 2.08 -1.07 0.14; O 1.99 1.25 0.04; Zn -0.90 -2.14 -0.65; O -2.02 -0.61 -1.20; Zn 0.59 2.58 0.30; O 0.93 -2.64 -0.50; O 1.63 -0.82 2.33; O -2.03 1.19 1.83; O -1.13 2.81 -0.76; O 0.64 2.00 2.33; Zn 2.47 1.20 -1.83; Zn -1.48 -0.21 -3.09", "formation_energy_eV": {"r²SCAN": 1.38, "HSE06": 1.75, "DD-PBE0": 2.05, "HISS": 2.27, "HSE06, relaxed": 1.76}, "of_which_the_images'_correction_in_r²SCAN_eV": 0.09, "the_hole_as_it_relaxed_in_HSE06_directly,_with_that_method's_lengths_and_spins": {"atoms_with_at_least_0.1_of_the_hole's_spin": [{"atom": "O", "its_metals_(and_how_many_O_each_has)": "Zn at 2.16 Å (4 O), In at 2.19 Å (5 O), In at 2.59 Å (6 O)", "spin": 0.77}, {"atom": "O", "its_metals_(and_how_many_O_each_has)": "Zn at 2.00 Å (4 O), Zn at 2.02 Å (4 O), Zn at 2.02 Å (4 O), In at 2.34 Å (6 O)", "spin": 0.1, "from_the_first_Å": 2.65}], "from_the_chosen_site_Å": 0.14, "from_the_other_charges'_forms_Å": {"+2": 0.8}, "film's_change": {"furthest_move": "O by 0.20 Å"}, "formation_energy_eV": {"HSE06, relaxed": 1.78}}}], "between_the_charges'_forms_in_r²SCAN_Å": {"+2 and +1": 1.4}, "levels_from_the_conduction_edge_eV": {"(+2/0)": {"r²SCAN": -1.09, "HSE06": -1.29, "DD-PBE0": -1.59, "HISS": -1.78, "HSE06, relaxed": -1.32}, "(+2/+1)": {"r²SCAN": -0.81, "HSE06": -0.83, "DD-PBE0": -1.12, "HISS": -1.3, "HSE06, relaxed": -0.88}, "(+1/0)": {"r²SCAN": -1.38, "HSE06": -1.75, "DD-PBE0": -2.05, "HISS": -2.27, "HSE06, relaxed": -1.76}}, "those_levels_over_the_valence_edge_eV": {"(+2/0)": {"r²SCAN": -0.22, "HSE06": 0.67, "DD-PBE0": 1.05, "HISS": 1.05, "HSE06, relaxed": 0.7}, "(+2/+1)": {"r²SCAN": 0.07, "HSE06": 1.13, "DD-PBE0": 1.51, "HISS": 1.54, "HSE06, relaxed": 1.14}, "(+1/0)": {"r²SCAN": -0.5, "HSE06": 0.21, "DD-PBE0": 0.58, "HISS": 0.56, "HSE06, relaxed": 0.26}}, "correlation_energy_U,_the_second_electron's_level_less_the_first's_eV": {"r²SCAN": -0.57, "HSE06": -0.92, "DD-PBE0": -0.93, "HISS": -0.98, "HSE06, relaxed": -0.88}, "notes": ["Adding this defect and undoing it lowered the cell by 0.40 eV in r²SCAN, so the search began again from the lower cell, in which the chosen O may have moved, and all values are counted from that.", "At charge +1, the film doesn't go back once the defect is undone, but in r²SCAN stays 0.51 eV over where it began.", "At charge +1, r²SCAN's search also reached a form that is 0.49 eV lower, but isn't counted, as it traps its charge on other atoms.", "In r²SCAN the level (+2/0) is under the valence edge, so that charge's holes would rather be in the band.", "In r²SCAN the level (+1/0) is under the valence edge, so that charge's holes would rather be in the band."], "note_on_the_runs": "A run of rough relaxations has up to four, with the time of all and the steps of the longest.", "run_times": ["rough r²SCAN relaxations of a search, in our DFT code, 69 runs (156 atoms): 49 to 1,715 s each on 4 vCPUs (AMD EPYC, Intel Xeon).", "relaxations with a learned potential, and not DFT, 3 runs (156 atoms): 5 to 7 s each on one shared H100.", "r²SCAN relaxation and single point, in our DFT code, 5 runs (156 atoms): 213 to 1,011 s each on 8 vCPUs (AMD EPYC, Intel Xeon).", "single points in HSE06, DD-PBE0, HISS, with the search for lower states, in our DFT code, 3 runs (156 atoms): 36 to 113 s each on one H100.", "HSE06 relaxation and single point, in our DFT code, 4 runs (156 atoms): 22 to 51 s each on one H100.", "r²SCAN force constants by finite differences, in our DFT code, 2 runs (156 atoms): 349 to 384 s each on 8 vCPUs (AMD EPYC, Intel Xeon).", "r²SCAN relaxation and single point, in our DFT code (156 atoms): 11 s on one H200.", "rough r²SCAN relaxations of a search, in our DFT code (156 atoms): 7 s on one H200.", "single points in r²SCAN, HSE06, DD-PBE0, HISS, with the search for lower states, in our DFT code (156 atoms): 103 s on one H100.", "single points in HSE06, with the search for lower states, in our DFT code (156 atoms): 46 s on one H100."]}